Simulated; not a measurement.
{"formula": "Ti3Ni4P4", "space_group": "Immm", "property": "plasma frequency and Fermi velocity", "method": {"name": "r²SCAN", "program": "The DFT code and BoltzTraP2 26.3.1", "known_error": "In our tests on 28 metals, its plasma frequencies missed the measured ones by 13% in the median and were mostly too high, most of all in the magnets Fe and FeSn, at 1.7 and 2.6 times the measured."}, "notes": ["BoltzTraP2 interpolated the bands from 639 irreducible k-points. The sums over the Fermi surface are at 300 K, without spin–orbit coupling. The plasma frequency is Drude's, unscreened. All electrons are taken to have one mean free path λ, which isn't calculated. Correlations that make electrons heavier are left out."], "caution": "The crystal's structure or ground state is in some doubt; see the notes after the results.", "values": {"plasma_frequency_eV": 2.75, "rms_fermi_velocity_1e5_m_per_s": 2.52, "resistivity_times_mean_free_path_1e-16_ohm_m2": 17.4, "lowest_plasma_frequency_eV": 2.49, "highest_plasma_frequency_eV": 2.96, "resistivity_times_mean_free_path_along_best_axis_1e-16_ohm_m2": 14.8, "resistivity_times_mean_free_path_along_worst_axis_1e-16_ohm_m2": 20.8}, "structure": {"cell": {"a": 3.52, "b": 6.475, "c": 11.914}, "sites": [["Ti", "2a", 0, 0, 0], ["Ti", "4j", 0.5, 0, 0.3872], ["Ni", "8l", 0, 0.3036, 0.3242], ["P", "4h", 0, 0.2123, 0.5], ["P", "4i", 0, 0, 0.2227]], "relaxed_in": "r²SCAN", "starting_structure": "a calculated one from the Alexandria database"}, "ground_state": {"method": "r²SCAN", "program": "dft", "energy_above_hull_meV_per_atom": 45, "magnetic_order": "none"}, "notes_on_the_results": {"notes": ["The plasma frequency is 2.96 eV along b, 2.77 along a and 2.49 along c, with a root mean square of 2.75. On their own k-mesh, these sums have 0.56 states per eV and atom at the Fermi level.", "The resistivity times λ is 14.8 × 10⁻¹⁶ Ω m² along b, 17.7 along a and 20.8 along c, with a harmonic mean of 17.4.", "The remaining notes are on the crystal's structure and ground state.", "The crystal lies 45 meV per atom above another structure of this formula, one from OQMD in space group Pm."]}, "run_times": {"this_property": ["r²SCAN single point with band energies, 5 runs (11 atoms, 432 k-points): from 5 s (bands at 98 k-points) to 18 s (bands at 320 k-points) on 16 vCPUs, summing to 55 s.", "BoltzTraP2, band interpolation and Boltzmann transport, 3 runs (11 atoms, 5 bands): from 2 s (98 irreducible k-points) to 4 s (639 irreducible k-points) on 4 vCPUs (AMD EPYC), summing to 9 s.", "Together these used 15 vCPU-minutes."]}}